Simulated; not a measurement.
{"formula": "Ba5(BO3)3(CN)", "space_group": "C222_1", "property": "shifts of the vibrations at Γ with pressure", "method": {"name": "harmonic modes at Γ, from force constants by perturbation theory in r²SCAN, in cells with 2% less and more volume, with the shape and atoms relaxed", "program": "The DFT code, with our own scripts for the modes and their slopes", "known_error": "In our tests on 14 insulators without moments, half of 62 measured slopes, all under 10 cm⁻¹ per GPa, were met within 0.4, and nine in ten within 1.1."}, "notes": ["A Grüneisen parameter is −d ln ν/d ln V, and a slope is that times the frequency over the bulk modulus, both at zero pressure and 0 K.", "In our tests, two codes' Grüneisen parameters differed by up to 0.15 for lines above 170 cm⁻¹, and mostly by up to 0.4 for those from 90 to 150, and none under 90 was compared. For a line near 90 cm⁻¹ that pressure softens fast, they were −5.9 and −4.4.", "Polar modes are taken at their transverse frequencies.", "The remaining notes are on the crystal's structure and ground state.", "The gap in r²SCAN is typically 20 to 30% too narrow, by our tests."], "structure": {"cell": {"a": 10.475, "b": 14.746, "c": 8.013}, "sites": [["Ba", "4a", 0.2412, 0, 0], ["Ba", "4b", 0, 0.3609, 0.25], ["Ba", "4b", 0, 0.6449, 0.25], ["Ba", "8c", 0.1361, 0.1282, 0.434], ["B", "4a", 0.6268, 0, 0], ["B", "8c", 0.1948, 0.2102, 0.0306], ["C", "4b", 0, 0.8835, 0.25], ["O", "4a", 0.494, 0, 0], ["O", "8c", 0.1209, 0.1484, 0.117], ["O", "8c", 0.1448, 0.2941, 0.9912], ["O", "8c", 0.1799, 0.3119, 0.488], ["O", "8c", 0.1909, 0.4984, 0.1511], ["N", "4b", 0, 0.9629, 0.25]], "relaxed_in": "r²SCAN", "starting_structure": "a calculated one from the Materials Project"}, "values": {"highest_mode_slope_cm-1_per_GPa": 0.9, "highest_mode_gruneisen_parameter": 0.03, "least_gruneisen_parameter_of_modes_from_50_cm-1": -0.06, "modes": [{"frequency_cm-1": 53, "symmetry": "B3", "allowed_in": "Raman and infrared", "gruneisen_parameter": 0.8, "slope_cm-1_per_GPa": 0.6, "kinetic_energy_and_motion": "Ba 85%"}, {"frequency_cm-1": 56, "symmetry": "B2", "allowed_in": "Raman and infrared", "gruneisen_parameter": 3.7, "slope_cm-1_per_GPa": 3.1, "kinetic_energy_and_motion": "Ba 93%"}, {"frequency_cm-1": 56, "symmetry": "B1", "allowed_in": "Raman and infrared", "gruneisen_parameter": 4.4, "slope_cm-1_per_GPa": 3.8, "kinetic_energy_and_motion": "Ba 84%"}, {"frequency_cm-1": 63, "symmetry": "B1", "allowed_in": "Raman and infrared", "gruneisen_parameter": 1.5, "slope_cm-1_per_GPa": 1.4, "kinetic_energy_and_motion": "Ba 84%"}, {"frequency_cm-1": 65, "symmetry": "B1", "allowed_in": "Raman and infrared", "gruneisen_parameter": 0.8, "slope_cm-1_per_GPa": 0.8, "kinetic_energy_and_motion": "Ba 85%"}, {"frequency_cm-1": 67, "symmetry": "B3", "allowed_in": "Raman and infrared", "gruneisen_parameter": 1.6, "slope_cm-1_per_GPa": 1.6, "kinetic_energy_and_motion": "Ba 83%"}, {"frequency_cm-1": 69, "symmetry": "A", "allowed_in": "Raman", "gruneisen_parameter": 2.8, "slope_cm-1_per_GPa": 2.9, "kinetic_energy_and_motion": "Ba 93%"}, {"frequency_cm-1": 72, "symmetry": "B2", "allowed_in": "Raman and infrared", "gruneisen_parameter": 2.8, "slope_cm-1_per_GPa": 3.0, "kinetic_energy_and_motion": "Ba 69%, O 18%"}, {"frequency_cm-1": 73, "symmetry": "B1", "allowed_in": "Raman and infrared", "gruneisen_parameter": 2.3, "slope_cm-1_per_GPa": 2.5, "kinetic_energy_and_motion": "Ba 91%"}, {"frequency_cm-1": 75, "symmetry": "B1", "allowed_in": "Raman and infrared", "gruneisen_parameter": 2.1, "slope_cm-1_per_GPa": 2.4, "kinetic_energy_and_motion": "Ba 92%"}, {"frequency_cm-1": 76, "symmetry": "A", "allowed_in": "Raman", "gruneisen_parameter": 1.9, "slope_cm-1_per_GPa": 2.1, "kinetic_energy_and_motion": "Ba 94%"}, {"frequency_cm-1": 78, "symmetry": "B3", "allowed_in": "Raman and infrared", "gruneisen_parameter": 2.6, "slope_cm-1_per_GPa": 3.1, "kinetic_energy_and_motion": "Ba 80%"}, {"frequency_cm-1": 82, "symmetry": "B3", "allowed_in": "Raman and infrared", "gruneisen_parameter": 1.7, "slope_cm-1_per_GPa": 2.1, "kinetic_energy_and_motion": "Ba 91%"}, {"frequency_cm-1": 85, "symmetry": "B2", "allowed_in": "Raman and infrared", "gruneisen_parameter": 2.5, "slope_cm-1_per_GPa": 3.3, "kinetic_energy_and_motion": "Ba 87%"}, {"frequency_cm-1": 90, "symmetry": "A", "allowed_in": "Raman", "gruneisen_parameter": 1.7, "slope_cm-1_per_GPa": 2.3, "kinetic_energy_and_motion": "Ba 74%"}, {"frequency_cm-1": 95, "symmetry": "B2", "allowed_in": "Raman and infrared", "gruneisen_parameter": 2.2, "slope_cm-1_per_GPa": 3.2, "kinetic_energy_and_motion": "Ba 80%, O 19%"}, {"frequency_cm-1": 102, "symmetry": "A", "allowed_in": "Raman", "gruneisen_parameter": 1.1, "slope_cm-1_per_GPa": 1.6, "kinetic_energy_and_motion": "Ba 89%"}, {"frequency_cm-1": 102, "symmetry": "B1", "allowed_in": "Raman and infrared", "gruneisen_parameter": 2.1, "slope_cm-1_per_GPa": 3.2, "kinetic_energy_and_motion": "Ba 91%"}, {"frequency_cm-1": 108, "symmetry": "B3", "allowed_in": "Raman and infrared", "gruneisen_parameter": 1.9, "slope_cm-1_per_GPa": 3.1, "kinetic_energy_and_motion": "Ba 84%"}, {"frequency_cm-1": 108, "symmetry": "B2", "allowed_in": "Raman and infrared", "gruneisen_parameter": 1.7, "slope_cm-1_per_GPa": 2.8, "kinetic_energy_and_motion": "Ba 85%"}, {"frequency_cm-1": 114, "symmetry": "A", "allowed_in": "Raman", "gruneisen_parameter": 1.9, "slope_cm-1_per_GPa": 3.3, "kinetic_energy_and_motion": "Ba 43%, N 28%, C 24%"}, {"frequency_cm-1": 114, "symmetry": "B2", "allowed_in": "Raman and infrared", "gruneisen_parameter": 2.4, "slope_cm-1_per_GPa": 4.2, "kinetic_energy_and_motion": "N 30%, Ba 30%, C 26%; shifts CN groups"}, {"frequency_cm-1": 114, "symmetry": "B3", "allowed_in": "Raman and infrared", "gruneisen_parameter": 1.3, "slope_cm-1_per_GPa": 2.3, "kinetic_energy_and_motion": "Ba 63%, N 22%"}, {"frequency_cm-1": 115, "symmetry": "B1", "allowed_in": "Raman and infrared", "gruneisen_parameter": 3.4, "slope_cm-1_per_GPa": 5.9, "kinetic_energy_and_motion": "C 44%, N 35%, Ba 15%"}, {"frequency_cm-1": 118, "symmetry": "B3", "allowed_in": "Raman and infrared", "gruneisen_parameter": 1.9, "slope_cm-1_per_GPa": 3.4, "kinetic_energy_and_motion": "C 36%, Ba 35%, N 22%"}, {"frequency_cm-1": 119, "symmetry": "B1", "allowed_in": "Raman and infrared", "gruneisen_parameter": 1.6, "slope_cm-1_per_GPa": 2.9, "kinetic_energy_and_motion": "Ba 66%, O 18%"}, {"frequency_cm-1": 122, "symmetry": "A", "allowed_in": "Raman", "gruneisen_parameter": 1.4, "slope_cm-1_per_GPa": 2.6, "kinetic_energy_and_motion": "Ba 62%"}, {"frequency_cm-1": 127, "symmetry": "B2", "allowed_in": "Raman and infrared", "gruneisen_parameter": 2.3, "slope_cm-1_per_GPa": 4.4, "kinetic_energy_and_motion": "Ba 49%, O 37%"}, {"frequency_cm-1": 128, "symmetry": "B1", "allowed_in": "Raman and infrared", "gruneisen_parameter": 3.7, "slope_cm-1_per_GPa": 7.2, "kinetic_energy_and_motion": "O 49%, Ba 36%"}, {"frequency_cm-1": 129, "symmetry": "B3", "allowed_in": "Raman and infrared", "gruneisen_parameter": 1.9, "slope_cm-1_per_GPa": 3.6, "kinetic_energy_and_motion": "O 43%, Ba 39%"}, {"frequency_cm-1": 132, "symmetry": "B1", "allowed_in": "Raman and infrared", "gruneisen_parameter": 2.3, "slope_cm-1_per_GPa": 4.6, "kinetic_energy_and_motion": "Ba 51%, N 32%"}, {"frequency_cm-1": 136, "symmetry": "B1", "allowed_in": "Raman and infrared", "gruneisen_parameter": 2.9, "slope_cm-1_per_GPa": 6.1, "kinetic_energy_and_motion": "N 44%, O 39%"}, {"frequency_cm-1": 137, "symmetry": "B2", "allowed_in": "Raman and infrared", "gruneisen_parameter": 2.0, "slope_cm-1_per_GPa": 4.1, "kinetic_energy_and_motion": "Ba 70%, O 24%"}, {"frequency_cm-1": 137, "symmetry": "B3", "allowed_in": "Raman and infrared", "gruneisen_parameter": 3.2, "slope_cm-1_per_GPa": 6.7, "kinetic_energy_and_motion": "N 42%, Ba 33%, O 19%"}, {"frequency_cm-1": 139, "symmetry": "A", "allowed_in": "Raman", "gruneisen_parameter": 1.1, "slope_cm-1_per_GPa": 2.2, "kinetic_energy_and_motion": "Ba 96%"}, {"frequency_cm-1": 151, "symmetry": "B1", "allowed_in": "Raman and infrared", "gruneisen_parameter": 2.0, "slope_cm-1_per_GPa": 4.5, "kinetic_energy_and_motion": "O 62%, Ba 21%"}, {"frequency_cm-1": 151, "symmetry": "B3", "allowed_in": "Raman and infrared", "gruneisen_parameter": 1.6, "slope_cm-1_per_GPa": 3.6, "kinetic_energy_and_motion": "O 48%, Ba 31%"}, {"frequency_cm-1": 155, "symmetry": "B2", "allowed_in": "Raman and infrared", "gruneisen_parameter": 1.4, "slope_cm-1_per_GPa": 3.4, "kinetic_energy_and_motion": "O 90%; turns BO₃ groups"}, {"frequency_cm-1": 162, "symmetry": "A", "allowed_in": "Raman", "gruneisen_parameter": 2.2, "slope_cm-1_per_GPa": 5.3, "kinetic_energy_and_motion": "O 80%; shifts BO₃ groups"}, {"frequency_cm-1": 162, "symmetry": "B3", "allowed_in": "Raman and infrared", "gruneisen_parameter": 1.8, "slope_cm-1_per_GPa": 4.5, "kinetic_energy_and_motion": "N 40%, C 28%, Ba 19%"}, {"frequency_cm-1": 166, "symmetry": "B1", "allowed_in": "Raman and infrared", "gruneisen_parameter": 1.6, "slope_cm-1_per_GPa": 4.0, "kinetic_energy_and_motion": "O 29%, Ba 29%, N 28%"}, {"frequency_cm-1": 172, "symmetry": "A", "allowed_in": "Raman", "gruneisen_parameter": 1.26, "slope_cm-1_per_GPa": 3.3, "kinetic_energy_and_motion": "O 89%; turns BO₃ groups"}, {"frequency_cm-1": 176, "symmetry": "B3", "allowed_in": "Raman and infrared", "gruneisen_parameter": 2.31, "slope_cm-1_per_GPa": 6.2, "kinetic_energy_and_motion": "O 71%, Ba 16%"}, {"frequency_cm-1": 178, "symmetry": "B1", "allowed_in": "Raman and infrared", "gruneisen_parameter": 1.64, "slope_cm-1_per_GPa": 4.4, "kinetic_energy_and_motion": "O 48%, C 25%"}, {"frequency_cm-1": 182, "symmetry": "B2", "allowed_in": "Raman and infrared", "gruneisen_parameter": 2.77, "slope_cm-1_per_GPa": 7.6, "kinetic_energy_and_motion": "O 71%, Ba 17%; shifts BO₃ groups"}, {"frequency_cm-1": 186, "symmetry": "B3", "allowed_in": "Raman and infrared", "gruneisen_parameter": 1.97, "slope_cm-1_per_GPa": 5.5, "kinetic_energy_and_motion": "O 65%, Ba 18%; shifts BO₃ groups"}, {"frequency_cm-1": 186, "symmetry": "B1", "allowed_in": "Raman and infrared", "gruneisen_parameter": 2.54, "slope_cm-1_per_GPa": 7.2, "kinetic_energy_and_motion": "O 86%; turns BO₃ groups"}, {"frequency_cm-1": 187, "symmetry": "B1", "allowed_in": "Raman and infrared", "gruneisen_parameter": 2.11, "slope_cm-1_per_GPa": 6.0, "kinetic_energy_and_motion": "O 69%, Ba 18%"}, {"frequency_cm-1": 191, "symmetry": "B2", "allowed_in": "Raman and infrared", "gruneisen_parameter": 2.0, "slope_cm-1_per_GPa": 5.8, "kinetic_energy_and_motion": "O 84%; shifts BO₃ groups"}, {"frequency_cm-1": 192, "symmetry": "A", "allowed_in": "Raman", "gruneisen_parameter": 2.37, "slope_cm-1_per_GPa": 6.9, "kinetic_energy_and_motion": "O 80%; shifts BO₃ groups"}, {"frequency_cm-1": 196, "symmetry": "B3", "allowed_in": "Raman and infrared", "gruneisen_parameter": 2.0, "slope_cm-1_per_GPa": 5.9, "kinetic_energy_and_motion": "O 72%"}, {"frequency_cm-1": 199, "symmetry": "B2", "allowed_in": "Raman and infrared", "gruneisen_parameter": 2.01, "slope_cm-1_per_GPa": 6.0, "kinetic_energy_and_motion": "O 83%; turns BO₃ groups"}, {"frequency_cm-1": 202, "symmetry": "B1", "allowed_in": "Raman and infrared", "gruneisen_parameter": 2.07, "slope_cm-1_per_GPa": 6.3, "kinetic_energy_and_motion": "O 84%; turns BO₃ groups"}, {"frequency_cm-1": 208, "symmetry": "A", "allowed_in": "Raman", "gruneisen_parameter": 1.91, "slope_cm-1_per_GPa": 6.0, "kinetic_energy_and_motion": "O 91%"}, {"frequency_cm-1": 209, "symmetry": "B1", "allowed_in": "Raman and infrared", "gruneisen_parameter": 2.13, "slope_cm-1_per_GPa": 6.7, "kinetic_energy_and_motion": "O 86%"}, {"frequency_cm-1": 210, "symmetry": "B2", "allowed_in": "Raman and infrared", "gruneisen_parameter": 1.95, "slope_cm-1_per_GPa": 6.2, "kinetic_energy_and_motion": "O 90%; turns BO₃ groups"}, {"frequency_cm-1": 212, "symmetry": "A", "allowed_in": "Raman", "gruneisen_parameter": 1.73, "slope_cm-1_per_GPa": 5.5, "kinetic_energy_and_motion": "O 82%; shifts BO₃ groups"}, {"frequency_cm-1": 218, "symmetry": "B3", "allowed_in": "Raman and infrared", "gruneisen_parameter": 1.91, "slope_cm-1_per_GPa": 6.3, "kinetic_energy_and_motion": "O 83%; turns BO₃ groups"}, {"frequency_cm-1": 219, "symmetry": "B2", "allowed_in": "Raman and infrared", "gruneisen_parameter": 1.54, "slope_cm-1_per_GPa": 5.1, "kinetic_energy_and_motion": "O 86%"}, {"frequency_cm-1": 223, "symmetry": "B1", "allowed_in": "Raman and infrared", "gruneisen_parameter": 1.89, "slope_cm-1_per_GPa": 6.4, "kinetic_energy_and_motion": "O 88%; turns BO₃ groups"}, {"frequency_cm-1": 224, "symmetry": "B3", "allowed_in": "Raman and infrared", "gruneisen_parameter": 1.54, "slope_cm-1_per_GPa": 5.2, "kinetic_energy_and_motion": "O 74%"}, {"frequency_cm-1": 233, "symmetry": "A", "allowed_in": "Raman", "gruneisen_parameter": 1.52, "slope_cm-1_per_GPa": 5.4, "kinetic_energy_and_motion": "O 79%; shifts BO₃ groups"}, {"frequency_cm-1": 240, "symmetry": "B2", "allowed_in": "Raman and infrared", "gruneisen_parameter": 1.48, "slope_cm-1_per_GPa": 5.4, "kinetic_energy_and_motion": "O 79%, B 19%; shifts BO₃ groups"}, {"frequency_cm-1": 243, "symmetry": "B3", "allowed_in": "Raman and infrared", "gruneisen_parameter": 1.73, "slope_cm-1_per_GPa": 6.4, "kinetic_energy_and_motion": "O 83%"}, {"frequency_cm-1": 250, "symmetry": "B1", "allowed_in": "Raman and infrared", "gruneisen_parameter": 1.4, "slope_cm-1_per_GPa": 5.3, "kinetic_energy_and_motion": "O 84%"}, {"frequency_cm-1": 254, "symmetry": "A", "allowed_in": "Raman", "gruneisen_parameter": 1.35, "slope_cm-1_per_GPa": 5.2, "kinetic_energy_and_motion": "O 88%; turns BO₃ groups"}, {"frequency_cm-1": 263, "symmetry": "B2", "allowed_in": "Raman and infrared", "gruneisen_parameter": 1.39, "slope_cm-1_per_GPa": 5.6, "kinetic_energy_and_motion": "O 84%; shifts BO₃ groups"}, {"frequency_cm-1": 265, "symmetry": "B1", "allowed_in": "Raman and infrared", "gruneisen_parameter": 1.62, "slope_cm-1_per_GPa": 6.5, "kinetic_energy_and_motion": "O 76%"}, {"frequency_cm-1": 281, "symmetry": "A", "allowed_in": "Raman", "gruneisen_parameter": 1.32, "slope_cm-1_per_GPa": 5.6, "kinetic_energy_and_motion": "O 97%; turns BO₃ groups"}, {"frequency_cm-1": 290, "symmetry": "B3", "allowed_in": "Raman and infrared", "gruneisen_parameter": 1.79, "slope_cm-1_per_GPa": 7.9, "kinetic_energy_and_motion": "O 57%, C 27%"}, {"frequency_cm-1": 296, "symmetry": "B2", "allowed_in": "Raman and infrared", "gruneisen_parameter": 1.16, "slope_cm-1_per_GPa": 5.2, "kinetic_energy_and_motion": "O 84%"}, {"frequency_cm-1": 320, "symmetry": "B1", "allowed_in": "Raman and infrared", "gruneisen_parameter": 2.24, "slope_cm-1_per_GPa": 10.9, "kinetic_energy_and_motion": "C 85%"}, {"frequency_cm-1": 326, "symmetry": "B3", "allowed_in": "Raman and infrared", "gruneisen_parameter": 1.79, "slope_cm-1_per_GPa": 8.8, "kinetic_energy_and_motion": "C 65%, O 28%"}, {"frequency_cm-1": 563, "symmetry": "B1", "allowed_in": "Raman and infrared", "gruneisen_parameter": 0.23, "slope_cm-1_per_GPa": 2.0, "kinetic_energy_and_motion": "O 91%; bends BO₃ groups"}, {"frequency_cm-1": 567, "symmetry": "A", "allowed_in": "Raman", "gruneisen_parameter": 0.3, "slope_cm-1_per_GPa": 2.6, "kinetic_energy_and_motion": "O 92%; bends BO₃ groups"}, {"frequency_cm-1": 572, "symmetry": "B1", "allowed_in": "Raman and infrared", "gruneisen_parameter": 0.27, "slope_cm-1_per_GPa": 2.4, "kinetic_energy_and_motion": "O 91%; bends BO₃ groups"}, {"frequency_cm-1": 573, "symmetry": "B3", "allowed_in": "Raman and infrared", "gruneisen_parameter": 0.33, "slope_cm-1_per_GPa": 2.8, "kinetic_energy_and_motion": "O 90%; bends BO₃ groups"}, {"frequency_cm-1": 574, "symmetry": "B2", "allowed_in": "Raman and infrared", "gruneisen_parameter": 0.28, "slope_cm-1_per_GPa": 2.4, "kinetic_energy_and_motion": "O 91%; bends BO₃ groups"}, {"frequency_cm-1": 578, "symmetry": "B2", "allowed_in": "Raman and infrared", "gruneisen_parameter": 0.26, "slope_cm-1_per_GPa": 2.3, "kinetic_energy_and_motion": "O 93%; bends BO₃ groups"}, {"frequency_cm-1": 582, "symmetry": "B3", "allowed_in": "Raman and infrared", "gruneisen_parameter": 0.32, "slope_cm-1_per_GPa": 2.9, "kinetic_energy_and_motion": "O 92%; bends BO₃ groups"}, {"frequency_cm-1": 584, "symmetry": "B1", "allowed_in": "Raman and infrared", "gruneisen_parameter": 0.37, "slope_cm-1_per_GPa": 3.2, "kinetic_energy_and_motion": "O 93%; bends BO₃ groups"}, {"frequency_cm-1": 584, "symmetry": "B2", "allowed_in": "Raman and infrared", "gruneisen_parameter": 0.39, "slope_cm-1_per_GPa": 3.4, "kinetic_energy_and_motion": "O 94%; bends BO₃ groups"}, {"frequency_cm-1": 586, "symmetry": "B3", "allowed_in": "Raman and infrared", "gruneisen_parameter": 0.38, "slope_cm-1_per_GPa": 3.3, "kinetic_energy_and_motion": "O 93%; bends BO₃ groups"}, {"frequency_cm-1": 588, "symmetry": "A", "allowed_in": "Raman", "gruneisen_parameter": 0.32, "slope_cm-1_per_GPa": 2.9, "kinetic_energy_and_motion": "O 92%; bends BO₃ groups"}, {"frequency_cm-1": 594, "symmetry": "A", "allowed_in": "Raman", "gruneisen_parameter": 0.39, "slope_cm-1_per_GPa": 3.5, "kinetic_energy_and_motion": "O 91%; bends BO₃ groups"}, {"frequency_cm-1": 747, "symmetry": "B1", "allowed_in": "Raman and infrared", "gruneisen_parameter": -0.06, "slope_cm-1_per_GPa": -0.6, "kinetic_energy_and_motion": "B 80%, O 20%; bends BO₃ groups"}, {"frequency_cm-1": 748, "symmetry": "A", "allowed_in": "Raman", "gruneisen_parameter": -0.05, "slope_cm-1_per_GPa": -0.6, "kinetic_energy_and_motion": "B 80%, O 20%; bends BO₃ groups"}, {"frequency_cm-1": 753, "symmetry": "B3", "allowed_in": "Raman and infrared", "gruneisen_parameter": -0.04, "slope_cm-1_per_GPa": -0.5, "kinetic_energy_and_motion": "B 79%, O 21%; bends BO₃ groups"}, {"frequency_cm-1": 756, "symmetry": "B2", "allowed_in": "Raman and infrared", "gruneisen_parameter": -0.04, "slope_cm-1_per_GPa": -0.4, "kinetic_energy_and_motion": "B 78%, O 21%; bends BO₃ groups"}, {"frequency_cm-1": 773, "symmetry": "B1", "allowed_in": "Raman and infrared", "gruneisen_parameter": 0.0, "slope_cm-1_per_GPa": 0.0, "kinetic_energy_and_motion": "B 83%, O 17%; bends BO₃ groups"}, {"frequency_cm-1": 774, "symmetry": "B2", "allowed_in": "Raman and infrared", "gruneisen_parameter": 0.01, "slope_cm-1_per_GPa": 0.1, "kinetic_energy_and_motion": "B 82%, O 18%; bends BO₃ groups"}, {"frequency_cm-1": 896, "symmetry": "B3", "allowed_in": "Raman and infrared", "gruneisen_parameter": 0.25, "slope_cm-1_per_GPa": 3.4, "kinetic_energy_and_motion": "O 100%; stretches B–O symmetrically"}, {"frequency_cm-1": 899, "symmetry": "A", "allowed_in": "Raman", "gruneisen_parameter": 0.26, "slope_cm-1_per_GPa": 3.6, "kinetic_energy_and_motion": "O 100%; stretches B–O symmetrically"}, {"frequency_cm-1": 904, "symmetry": "B3", "allowed_in": "Raman and infrared", "gruneisen_parameter": 0.38, "slope_cm-1_per_GPa": 5.2, "kinetic_energy_and_motion": "O 99%; stretches B–O symmetrically"}, {"frequency_cm-1": 905, "symmetry": "B1", "allowed_in": "Raman and infrared", "gruneisen_parameter": 0.39, "slope_cm-1_per_GPa": 5.3, "kinetic_energy_and_motion": "O 100%; stretches B–O symmetrically"}, {"frequency_cm-1": 907, "symmetry": "B2", "allowed_in": "Raman and infrared", "gruneisen_parameter": 0.39, "slope_cm-1_per_GPa": 5.4, "kinetic_energy_and_motion": "O 100%; stretches B–O symmetrically"}, {"frequency_cm-1": 908, "symmetry": "A", "allowed_in": "Raman", "gruneisen_parameter": 0.38, "slope_cm-1_per_GPa": 5.2, "kinetic_energy_and_motion": "O 99%; stretches B–O symmetrically"}, {"frequency_cm-1": 1184, "symmetry": "A", "allowed_in": "Raman", "gruneisen_parameter": 0.44, "slope_cm-1_per_GPa": 7.9, "kinetic_energy_and_motion": "B 75%, O 25%; stretches B–O antisymmetrically"}, {"frequency_cm-1": 1187, "symmetry": "B3", "allowed_in": "Raman and infrared", "gruneisen_parameter": 0.43, "slope_cm-1_per_GPa": 7.8, "kinetic_energy_and_motion": "B 75%, O 25%; stretches B–O antisymmetrically"}, {"frequency_cm-1": 1191, "symmetry": "B1", "allowed_in": "Raman and infrared", "gruneisen_parameter": 0.42, "slope_cm-1_per_GPa": 7.5, "kinetic_energy_and_motion": "B 74%, O 26%; stretches B–O antisymmetrically"}, {"frequency_cm-1": 1203, "symmetry": "A", "allowed_in": "Raman", "gruneisen_parameter": 0.43, "slope_cm-1_per_GPa": 7.8, "kinetic_energy_and_motion": "B 75%, O 25%; stretches B–O antisymmetrically"}, {"frequency_cm-1": 1218, "symmetry": "B3", "allowed_in": "Raman and infrared", "gruneisen_parameter": 0.39, "slope_cm-1_per_GPa": 7.1, "kinetic_energy_and_motion": "B 75%, O 25%; stretches B–O antisymmetrically"}, {"frequency_cm-1": 1221, "symmetry": "B1", "allowed_in": "Raman and infrared", "gruneisen_parameter": 0.17, "slope_cm-1_per_GPa": 3.2, "kinetic_energy_and_motion": "B 75%, O 25%; stretches B–O antisymmetrically"}, {"frequency_cm-1": 1222, "symmetry": "B2", "allowed_in": "Raman and infrared", "gruneisen_parameter": 0.23, "slope_cm-1_per_GPa": 4.3, "kinetic_energy_and_motion": "B 75%, O 25%; stretches B–O antisymmetrically"}, {"frequency_cm-1": 1236, "symmetry": "B1", "allowed_in": "Raman and infrared", "gruneisen_parameter": 0.42, "slope_cm-1_per_GPa": 7.9, "kinetic_energy_and_motion": "B 76%, O 24%; stretches B–O antisymmetrically"}, {"frequency_cm-1": 1240, "symmetry": "B2", "allowed_in": "Raman and infrared", "gruneisen_parameter": 0.34, "slope_cm-1_per_GPa": 6.4, "kinetic_energy_and_motion": "B 73%, O 27%; stretches B–O antisymmetrically"}, {"frequency_cm-1": 1252, "symmetry": "B3", "allowed_in": "Raman and infrared", "gruneisen_parameter": 0.41, "slope_cm-1_per_GPa": 7.8, "kinetic_energy_and_motion": "B 75%, O 25%; stretches B–O antisymmetrically"}, {"frequency_cm-1": 1257, "symmetry": "A", "allowed_in": "Raman", "gruneisen_parameter": 0.41, "slope_cm-1_per_GPa": 7.9, "kinetic_energy_and_motion": "B 75%, O 25%; stretches B–O antisymmetrically"}, {"frequency_cm-1": 1273, "symmetry": "B2", "allowed_in": "Raman and infrared", "gruneisen_parameter": 0.42, "slope_cm-1_per_GPa": 8.1, "kinetic_energy_and_motion": "B 74%, O 26%; stretches B–O antisymmetrically"}, {"frequency_cm-1": 2120, "symmetry": "B2", "allowed_in": "Raman and infrared", "gruneisen_parameter": 0.03, "slope_cm-1_per_GPa": 0.9, "kinetic_energy_and_motion": "C 54%, N 46%; stretches C–N"}, {"frequency_cm-1": 2120, "symmetry": "A", "allowed_in": "Raman", "gruneisen_parameter": 0.03, "slope_cm-1_per_GPa": 0.9, "kinetic_energy_and_motion": "C 54%, N 46%; stretches C–N"}], "bulk_modulus_GPa": 66, "percent_change_of_axes_for_1_percent_of_volume": {"a": 0.23, "b": 0.43, "c": 0.33}}, "ground_state": {"method": "r²SCAN", "program": "dft", "energy_above_hull_meV_per_atom": 20, "magnetic_order": "none"}, "notes_on_the_results": {"notes": ["A separate calculation of its harmonic spectrum, by frozen waves, found no imaginary mode at its own wavevectors."]}, "run_times": {"this_property": ["r²SCAN relaxation in a fixed cell, 6 runs (38 atoms, 72 k-points): from 51 s (3 steps) to 94 s (5 steps) on 16 vCPUs (AMD EPYC), summing to 7.0 min.", "r²SCAN DFPT Γ-point phonons with their ground state, 3 runs (38 atoms, 3×3×3 k-mesh): 1.8 to 2.9 min each on 16 vCPUs (AMD EPYC), summing to 6.8 min.", "Together these used 3.7 vCPU-hours."]}}